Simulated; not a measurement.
{"formula": "Fe5Al4Si", "space_group": "P4/mmm", "property": "surface energy and work function", "of": {"face": "(0 0 1)", "terminations": ["Al, with Fe at 1.67 Å, Al at 3.34 Å, Fe at 5.00 Å, Al at 6.67 Å and Fe at 8.20 Å beneath it as cut", "Fe, with Al at 1.67 Å and Fe at 3.20 Å beneath it as cut"]}, "method": {"name": "r²SCAN on a slab", "program": "dft", "known_error": "In our r²SCAN tests on four faces of Fe and Ni, work functions were 0.25 to 1.0 eV too low, and Fe's mean surface energy matched measurement; other magnets' are untested."}, "notes": ["The slab was started in the crystal's magnetic order, and no other was tried at the face.", "The surface stress is rough: in our test on one face of a metal, it went from 0.8 to 1.9 N/m with the mesh and the thickness.", "The moments are sizes, for each element's outermost atoms, however deep those lie. Each is within a sphere whose radius is about 0.4 of its atom's shortest bond, so a change in that bond at the face changes the value by that alone.", "The cut breaks 52.7 Fe–Al (2.56 Å) bonds per nm², for the two new faces together.", "The slab's two sides differ, so its energy and stress are their means, and any pair of numbers is in the order of the terminations.", "The slab is bare and stoichiometric. A learned potential (PET-OMat) chose its cut and starting positions, from which r²SCAN relaxed it, with its middle held. A reconstruction may have been missed, and no other thickness was tried.", "The remaining notes are on the crystal's structure and ground state.", "Another structure of this formula, one from Alexandria in space group P4/mmm too, with much the same sites, lies 8 meV per atom below the crystal.", "r²SCAN puts the magnetic metals Cr, Fe and Co too low in energy beside many of their compounds, so one that has been made can seem unstable, most of all where that element is among its competing phases.", "r²SCAN can give a metal moments that are too large, or that the real one lacks, and can choose the wrong order."], "caution": "Some of these results are doubtful; see the notes after them.", "values": {"mean_surface_energy_J_per_m2": 2.63, "work_function_eV": [4.38, 4.3], "mean_tensile_surface_stress_averaged_over_directions_N_per_m": 1.6, "outer_atoms_move_out_from_slab_middle_A": [{"Al": -0.03}, {"Fe": 0.1}], "moment_within_spheres_of_topmost_atoms_μB": [{"Fe": 2.3}, {"Fe": 3.02}], "their_moment_within_spheres_in_the_crystal_μB": [{"Fe": 2.21}, {"Fe": 2.15}]}, "structure": {"cell": {"a": 2.756, "c": 15.727}, "sites": [["Fe", "1a", 0, 0, 0], ["Fe", "2g", 0, 0, 0.2116], ["Fe", "2g", 0, 0, 0.415], ["Al", "2h", 0.5, 0.5, 0.1063], ["Al", "2h", 0.5, 0.5, 0.3179], ["Si", "1d", 0.5, 0.5, 0.5]], "relaxed_in": "r²SCAN", "starting_structure": "a calculated one from the Alexandria database", "slab": {"atoms": 20, "thickness_A": 15.7, "surface_cell": {"a": 3.9, "b": 3.9, "gamma": 90.0}}}, "ground_state": {"method": "r²SCAN", "program": "dft", "energy_above_hull_meV_per_atom": 36, "magnetic_order": "antiferromagnetic"}, "notes_on_the_results": {"notes": ["Those differ slightly, which adds to the error of any difference between the runs, and can by itself fail a check.", "Another cut of this face gives 2.64 J/m², as the mean of its two sides."]}, "run_times": {"this_property": ["The learned potential PET-OMat, first guess at the structure, which DFT may not use (20 atoms): 10 s on 4 vCPUs (AMD EPYC).", "The learned potential PET-OMat, screening and relaxations of candidate slabs, 4 runs: from 64 s (at most 96 atoms, 1 face) to 3.2 min (at most 145 atoms, 5 faces) on 16 vCPUs (AMD EPYC), summing to 8.5 min.", "r²SCAN relaxation in a fixed cell, 2 runs (spin-polarised, cell with vacuum): 2.0 min (80 atoms, 21 k-points, 5 steps) and 7.7 min (120 atoms, 14 k-points, 9 steps) on 16 vCPUs (AMD EPYC).", "r²SCAN single point, 5 runs (spin-polarised): from 31 s (20 atoms, 980 k-points) to 5.7 min (120 atoms, 30 k-points, cell with vacuum) on 16 vCPUs (AMD EPYC), summing to 19 min.", "r²SCAN relaxation in a fixed cell, 2 runs (20 atoms, 100 k-points, spin-polarised, cell with vacuum): 3.2 min (4 steps) and 4.7 min (5 steps) on 16 vCPUs (AMD EPYC).", "r²SCAN single point, 2 runs (20 atoms, 196 k-points, spin-polarised, cell with vacuum): 2.1 to 2.7 min each on 16 vCPUs (AMD EPYC).", "Together these used 13 vCPU-hours.", "These runs were for 4 cuts of its faces together."]}}